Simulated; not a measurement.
{"material": "amorphous Ga₁₇Ge₁₄Se₅₇Te₁₂", "nominal_atomic_percent": {"Ga": 17.0, "Ge": 14.0, "Se": 57.0, "Te": 12.0}, "how_its_cells_were_made": "A learned potential (a NEP) cooled 6 melts of about 100 atoms (starting temperature 1200 K) at 0.7 K/ps, under 0.3 GPa, and another, PET-MAD, annealed them. VASP, in r²SCAN+rVV10 without spin, then relaxed each glass's atoms and volume at 0 K. The melts were cooled under a load, which was chosen to bring six trial glasses near their measured densities. So fast a quench leaves more disorder than a real glass has, and the composition may really crystallise or unmix.", "cell": "Number 5 of 6. One cell's values scatter about the glass's.", "atoms_in_the_cell": {"Ga": 16, "Ge": 14, "Se": 56, "Te": 12}, "structure": {"method": "A learned potential's quench, last relaxed in r²SCAN+rVV10 by our DFT code.", "cubic_cell_side_angstrom": 14.148, "positions_angstrom": {"Ga": [[11.83, 1.81, 8.76], [5.0, 13.1, 0.94], [7.54, 0.55, 8.77], [3.33, 6.25, 11.16], [10.4, 0.16, 3.87], [8.41, 2.73, 6.25], [7.35, 6.83, 12.13], [3.24, 5.65, 6.83], [4.08, 2.02, 6.75], [11.64, 3.08, 3.28], [0.12, 7.59, 7.79], [5.6, 0.6, 11.84], [11.63, 10.56, 10.94], [7.77, 7.89, 1.22], [8.51, 0.71, 14.12], [12.07, 0.11, 1.16]], "Ge": [[3.54, 9.13, 6.92], [2.66, 0.41, 9.72], [9.61, 6.02, 6.03], [1.17, 7.57, 13.42], [1.99, 10.29, 1.94], [13.17, 4.18, 6.41], [6.36, 11.37, 7.49], [14.05, 13.19, 10.13], [13.19, 10.2, 4.69], [1.34, 13.61, 0.92], [11.26, 8.62, 7.97], [9.15, 9.85, 12.74], [4.55, 6.16, 0.55], [5.5, 2.48, 0.79]], "Se": [[11.28, 4.07, 1.12], [4.65, 12.79, 6.5], [1.14, 12.41, 2.9], [5.35, 9.48, 8.45], [12.71, 0.86, 3.38], [5.38, 8.25, 1.09], [1.39, 13.19, 8.26], [5.29, 5.43, 12.51], [3.36, 2.51, 8.94], [4.47, 13.22, 10.38], [9.82, 13.48, 1.56], [13.47, 1.95, 7.01], [9.35, 2.36, 4.0], [7.22, 9.11, 11.5], [8.7, 6.22, 13.96], [7.8, 7.09, 3.47], [11.13, 4.87, 7.43], [8.62, 10.09, 0.89], [7.29, 1.85, 10.71], [4.12, 2.06, 13.09], [9.66, 1.35, 7.74], [9.99, 11.96, 12.09], [11.84, 13.79, 9.73], [0.91, 5.29, 7.63], [12.31, 3.67, 10.24], [14.0, 11.01, 11.02], [13.09, 12.25, 5.91], [5.4, 11.27, 2.59], [9.08, 7.98, 7.26], [13.49, 13.05, 13.88], [10.06, 1.58, 12.36], [5.06, 4.42, 2.12], [10.03, 6.3, 3.69], [13.98, 6.05, 12.15], [10.82, 10.75, 8.66], [12.61, 7.47, 9.51], [6.48, 1.19, 6.61], [1.13, 9.21, 4.11], [2.38, 0.88, 5.3], [3.82, 7.42, 5.36], [3.05, 12.57, 13.8], [12.66, 8.15, 6.01], [5.11, 0.81, 2.45], [1.03, 0.73, 11.41], [1.36, 1.82, 1.3], [7.55, 4.9, 6.32], [7.76, 2.87, 0.48], [6.81, 13.22, 13.4], [11.02, 8.53, 12.12], [13.17, 4.71, 4.14], [4.3, 3.98, 5.44], [7.75, 12.34, 9.11], [1.62, 4.62, 11.67], [7.49, 10.62, 5.48], [1.73, 9.19, 8.41], [2.81, 8.43, 12.0]], "Te": [[10.43, 4.73, 11.56], [2.07, 6.14, 1.23], [11.19, 10.18, 3.03], [2.47, 2.74, 3.58], [8.33, 5.26, 10.03], [3.01, 11.17, 5.35], [12.18, 2.24, 13.75], [13.91, 9.57, 0.2], [6.7, 12.67, 4.16], [10.55, 12.36, 5.6], [4.69, 6.06, 8.95], [12.34, 7.95, 1.85]]}}, "density": {"method": "The volume that VASP's r²SCAN+rVV10 gave after the learned potential's quench.", "known_error": "It was about 4% under the measured density in 32 chalcogenide glasses and films.", "g_per_cm3": 4.74}, "thermal_conductivity": {"method": "Calculated by the harmonic theory of Allen and Feldman, in r²SCAN+rVV10 without spin, by our plane-wave PAW DFT code. That relaxed the cell's atoms again at its volume, to 0.003 eV/Å, and found its force constants by perturbation theory, at 420 eV and Γ. They were interpolated to 4×4×4 wavevectors. The long-ranged forces of the Born charges are left out in this cell, where the filled and empty levels at that k-point, which may be a defect's, lie within 0.5 eV, and the levels there are smeared by 0.05 eV. A mode's diffusivity sums its couplings to the others by the heat flux, and we gave that sum's delta function a Gaussian's standard deviation of 0.39 meV, which is four spacings of the lower half of the modes. The modes have Bose–Einstein statistics, and the structure is frozen at every temperature. Anharmonicity, the long free paths of sound waves, any electrons' heat and a film's interfaces are left out.", "known_error": "It usually reads low, and it failed its check on changes. For about 35 chalcogenide glasses and films at room temperature, it gave a median of about 0.75 of the measured value, and 0.6 to 1.15 for eight in ten. Most bulk selenides read about 0.7, as did Ge₂Sb₂Te₅, the best-measured film, while one laboratory's films and two Te-rich glasses mostly read high. It followed the changes among bulk Ge–Ga–Se glasses, but among like tellurides it did worse than assuming none. Other temperatures are unchecked, and many such glasses soften or crystallise below 600 K.", "at_300_k_w_per_m_k": 0.16, "along_x_y_and_z_at_300_k_w_per_m_k": [0.174, 0.149, 0.159], "by_temperature_w_per_m_k": {"100 K": 0.146, "150 K": 0.154, "200 K": 0.158, "250 K": 0.159, "300 K": 0.16, "400 K": 0.161, "500 K": 0.162, "600 K": 0.162}}, "run_times": ["r²SCAN+rVV10 relaxation, perturbation theory and Allen–Feldman sums in our DFT code (98 atoms): 3,066 s on 16 vCPUs (AMD EPYC)."]}